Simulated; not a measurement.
{"formula": "GeSi", "crystal": "ordered SiGe", "space_group": "F-43m", "property": "how much a point defect lowers the lattice thermal conductivity", "of": {"defect": "Al on Ge's site", "site": "4a (0, 0, 0)", "charge": -1, "unpaired_electrons": 0, "guest's_distance_from_that_site_in_r²SCAN_Å": 0.0, "masses_amu": {"Al": 27.0, "Ge": 72.6}, "1e20_per_cm3_as_percent_of_the_atoms": 0.21}, "series": ["Defects on Ge's site in ordered SiGe, at a charge of −1, as scatterers of heat", "Al on Ge's site in ordered SiGe, at each charge, as a scatterer of heat", "Al on Ge's site in different crystals, at a charge of −1, as a scatterer of heat"], "method": {"programs": "VASP 6.6.1 for the forces, phono3py 4.13 for three-phonon scattering and the Boltzmann equation, FourPhonon 1.3 for four-phonon scattering, and our own scripts for the sum over the three lowest branches, isotope scattering (by Tamura's formula), relaxations, force constants and T-matrix", "steps": ["The defect's spin and starting structure were taken from a separate search of ours in VASP, among several structures. By that search's energies in r²SCAN, set against HSE06's band edges, this is its stable charge for Fermi levels from 0.03 to 1.09 eV above the valence-band top, in a gap of 1.09 eV.", "It was relaxed in r²SCAN in supercells of 64 and 216 sites, and from r²SCAN's structure in HSE06 and in PBEsol in 64, each at that method's own lattice constants, in a uniform background charge. Since one k-point can distort a defect in the small supercell, r²SCAN relaxed it there with 4 symmetric ones, and the force that one alone then leaves was taken out of the other two methods' relaxations. Its distances and stretching constants are given for the large supercell in r²SCAN, and for the small one in the other two.", "In each of those, force constants were calculated for the guest and its first neighbours, and for any far-moved or spin-bearing atoms and their neighbours, by moves of ±0.02 Å, with symmetry used for equivalent atoms. In r²SCAN's small supercell that was done for the nearest 17 atoms, out to about the second neighbours, and every method takes the outer ones' part from there. HSE06 and PBEsol take the change from the small supercell to the large one from r²SCAN. Further out, to about 11 Å, the change in the force constants comes from the defect's strain and the pure crystal's third-order constants.", "Each phonon's rate of scattering is the T-matrix's, which holds to all orders for one defect in an endless crystal (after Mingo and others, 2010). It's averaged over the defect's orientations, multiplied by the concentration, and added to the phonon's other rates. A rate that is given for a frequency is a weighted mean over the phonons within about 12% of it, each scaled to it as the fourth power (or within about 20% and as the square, for the pure crystal's). So near a sharp resonance it can be far from the rate at that very frequency. Mass and bonds interfere, so their separate parts don't add up to the whole. A resonance here is a frequency at which one scattering channel's phase shift rises through an odd multiple of π/2, where that channel scatters as strongly as it can. It may be sharp or very broad, and is counted only if the shift goes on by at least 0.1π before it falls back. The shifts are found with the crystal's spectrum smoothed over about 0.2% of its highest frequency, so a resonance that needs a sharper feature of that spectrum, such as a flat band's edge, isn't counted. In 200 tests on coarser grids of frequencies and wavevectors, 96% gave the same result within 3%. In the others the lowest resonance moved by up to 60%, or was found on only one grid.", "The pure crystal was relaxed in each method, at 0 K and with no thermal expansion. HSE06's was relaxed in r²SCAN with the hybrid's change in the forces and stress added, as found in a supercell of 64 atoms.", "Its harmonic force constants come from moving each atom by ±0.02 Å, in r²SCAN in a supercell of 216 atoms. HSE06's and PBEsol's are those, plus the method's own difference from r²SCAN in 64 atoms. Each supercell has one k-point, away from Γ, and a cutoff of 420 eV. The host's Ge has its d shell in the PAW core. The dipoles' long-range part has VASP's Born charges in PBEsol, and the electronic permittivity in r²SCAN from our DFT code.", "Its third- and fourth-order constants were fitted to the forces in small, randomly shaken supercells, in r²SCAN and in PBEsol. HSE06 has no fit of its own. It takes r²SCAN's, with the third order multiplied by 1.01, the ratio of the two methods' cubic forces in one shaken supercell.", "The conductivity is the lattice's alone, with three-phonon, four-phonon and natural isotope scattering, and is a mean over directions unless one is named. Relaxation times were summed over a mesh of 29,791 wavevectors, except in the three lowest branches, which our own script summed over 6,000 distinct ones that crowd towards Γ. There the three- and four-phonon rates are interpolated, with the three-phonon ones near Γ calculated on meshes two and four times as fine. For longer waves than were calculated, both are taken to fall as the square of the frequency. What the full solution of the Boltzmann equation adds to the relaxation times' result was taken from a mesh of 9,261 wavevectors, and the tunnelling between branches was added."], "known_error": "This method missed our pass mark against measurements at 300 K. For 11 impurities that give few free carriers, r²SCAN's added thermal resistivity is typically off by a factor of 1.6, either way, where the mark was 1.5. The worst three are off by 2.5 to 3, and the conductivity itself typically by 22%. Of 21 pairs of their samples that differ clearly, 15 are in the right order. A twelfth impurity gave no result. It's much worse for dopants that give free carriers. For five in Si, 3C-SiC and GaN, the measured added resistivity is typically four times r²SCAN's, and can be far more, probably because the carriers' own scattering is left out. So these values aren't those of a crystal with that many free carriers. The change in the force constants is cut off beyond the nearest atoms, in every method alike. Against r²SCAN's own forces for a frozen sound wave, on ten dopants, that put the bonds' part of the scattering off by about 10% in the middle of the acoustic band, and by a typical factor of 1.5 (2.7 at worst) at the lowest frequencies tested, either way. Against published calculations of 12 defects, r²SCAN's added resistivity is within 40% for nine. For three shallow dopants it's about two to four times smaller than theirs, which we haven't explained."}, "results": {"r²SCAN": {"mean_conductivity_at_300_K_without_free_carriers_W_per_m_K": {"pure": 128, "1e17 per cm³": 128, "1e18 per cm³": 127, "1e19 per cm³": 121, "1e20 per cm³": 87.4, "1e21 per cm³": 36.7}, "defects_per_cm3_that_lower_it_by": {"a tenth": 2e+19, "half": 2.6e+20}, "with_1e20_defects_per_cm3": {"fall_at_300_K_percent": 32, "added_thermal_resistivity_at_300_K_m_K_per_kW": 3.6, "conductivity_at_300_K_with_part_of_the_scattering_W_per_m_K": {"the change of mass alone": 93.4, "the change of the bonds alone": 101}, "other_conductivities_W_per_m_K": {"at 200 K": {"pure": 194, "with_defects": 125}, "at 400 K": {"pure": 95.0, "with_defects": 68.4}, "at 600 K": {"pure": 61.1, "with_defects": 47.8}, "with boundaries that limit free paths to 20 nm, at 300 K": {"pure": 10.5, "with_defects": 9.18}, "with boundaries that limit free paths to 100 nm, at 300 K": {"pure": 29.5, "with_defects": 22.2}, "with boundaries that limit free paths to 1000 nm, at 300 K": {"pure": 73.1, "with_defects": 48.6}}, "below_which_half_of_the_heat_is_carried_by_relaxation_times_at_300_K": {"frequency_THz": {"pure": 2.1}, "free_path_nm": {"pure": 780}}, "mean_scattering_rates_of_phonons_at_300_K_per_ns": {"0.5 THz": {"by_the_defects": 0.0065, "by_their_mass_alone": 0.0038, "by_their_bonds_alone": 0.0028, "in_the_pure_crystal": 0.74}, "1 THz": {"by_the_defects": 0.1, "by_their_mass_alone": 0.061, "by_their_bonds_alone": 0.044, "in_the_pure_crystal": 1.9}, "1.5 THz": {"by_the_defects": 0.52, "by_their_mass_alone": 0.32, "by_their_bonds_alone": 0.24, "in_the_pure_crystal": 2.6}, "2 THz": {"by_the_defects": 1.9, "by_their_mass_alone": 1.1, "by_their_bonds_alone": 1.1, "in_the_pure_crystal": 4.0}, "3 THz": {"by_the_defects": 19, "by_their_mass_alone": 11, "by_their_bonds_alone": 23, "in_the_pure_crystal": 22}, "4 THz": {"by_the_defects": 31, "by_their_mass_alone": 42, "by_their_bonds_alone": 17, "in_the_pure_crystal": 33}}}, "lowest_resonance": "none up to 4.8 THz, below which over 90% of the pure crystal's heat is carried", "the_guest's_neighbours": [{"to": "4 Si", "distance_Å": 2.42, "stretching_constant_eV_per_Å2": 7.5}], "Ge's_neighbours_in_the_pure_crystal": [{"to": "4 Si", "distance_Å": 2.4, "stretching_constant_eV_per_Å2": 7.3}], "principal_stiffnesses_against_moving_that_atom_alone_eV_per_Å2": {"Al": [11.7, 11.7, 11.7], "Ge in the pure crystal": [12.7, 12.7, 12.7]}}, "HSE06": {"mean_conductivity_at_300_K_without_free_carriers_W_per_m_K": {"pure": 133, "1e17 per cm³": 133, "1e18 per cm³": 133, "1e19 per cm³": 126, "1e20 per cm³": 91.0, "1e21 per cm³": 38.7}, "defects_per_cm3_that_lower_it_by": {"a tenth": 2e+19, "half": 2.6e+20}, "with_1e20_defects_per_cm3": {"fall_at_300_K_percent": 32, "added_thermal_resistivity_at_300_K_m_K_per_kW": 3.5, "conductivity_at_300_K_with_part_of_the_scattering_W_per_m_K": {"the change of mass alone": 97.2, "the change of the bonds alone": 104}, "other_conductivities_W_per_m_K": {"at 200 K": {"pure": 203, "with_defects": 131}, "at 400 K": {"pure": 99.5, "with_defects": 71.3}, "at 600 K": {"pure": 64.4, "with_defects": 50.0}, "with boundaries that limit free paths to 20 nm, at 300 K": {"pure": 10.7, "with_defects": 9.42}, "with boundaries that limit free paths to 100 nm, at 300 K": {"pure": 30.5, "with_defects": 22.8}, "with boundaries that limit free paths to 1000 nm, at 300 K": {"pure": 75.5, "with_defects": 49.8}}, "below_which_half_of_the_heat_is_carried_by_relaxation_times_at_300_K": {"frequency_THz": {"pure": 2.2}, "free_path_nm": {"pure": 810}}, "mean_scattering_rates_of_phonons_at_300_K_per_ns": {"0.5 THz": {"by_the_defects": 0.0064, "by_their_mass_alone": 0.0037, "by_their_bonds_alone": 0.0028, "in_the_pure_crystal": 0.68}, "1 THz": {"by_the_defects": 0.1, "by_their_mass_alone": 0.059, "by_their_bonds_alone": 0.044, "in_the_pure_crystal": 1.9}, "1.5 THz": {"by_the_defects": 0.51, "by_their_mass_alone": 0.31, "by_their_bonds_alone": 0.24, "in_the_pure_crystal": 2.6}, "2 THz": {"by_the_defects": 1.9, "by_their_mass_alone": 1.1, "by_their_bonds_alone": 1.1, "in_the_pure_crystal": 3.8}, "3 THz": {"by_the_defects": 19, "by_their_mass_alone": 10, "by_their_bonds_alone": 26, "in_the_pure_crystal": 22}, "4 THz": {"by_the_defects": 30, "by_their_mass_alone": 42, "by_their_bonds_alone": 18, "in_the_pure_crystal": 30}}}, "lowest_resonance": "none up to 4.9 THz, below which over 90% of the pure crystal's heat is carried", "the_guest's_neighbours": [{"to": "4 Si", "distance_Å": 2.41, "stretching_constant_eV_per_Å2": 7.7}], "Ge's_neighbours_in_the_pure_crystal": [{"to": "4 Si", "distance_Å": 2.4, "stretching_constant_eV_per_Å2": 7.7}], "principal_stiffnesses_against_moving_that_atom_alone_eV_per_Å2": {"Al": [11.8, 11.8, 11.8], "Ge in the pure crystal": [13.1, 13.1, 13.1]}}, "PBEsol": {"mean_conductivity_at_300_K_without_free_carriers_W_per_m_K": {"pure": 107, "1e17 per cm³": 107, "1e18 per cm³": 107, "1e19 per cm³": 102, "1e20 per cm³": 75.4, "1e21 per cm³": 33.2}, "defects_per_cm3_that_lower_it_by": {"a tenth": 2.2e+19, "half": 3e+20}, "with_1e20_defects_per_cm3": {"fall_at_300_K_percent": 30, "added_thermal_resistivity_at_300_K_m_K_per_kW": 3.9, "conductivity_at_300_K_with_part_of_the_scattering_W_per_m_K": {"the change of mass alone": 81.1, "the change of the bonds alone": 84.0}, "other_conductivities_W_per_m_K": {"at 200 K": {"pure": 168, "with_defects": 110}, "at 400 K": {"pure": 77.5, "with_defects": 57.8}, "at 600 K": {"pure": 48.1, "with_defects": 39.1}, "with boundaries that limit free paths to 20 nm, at 300 K": {"pure": 9.7, "with_defects": 8.56}, "with boundaries that limit free paths to 100 nm, at 300 K": {"pure": 26.1, "with_defects": 20.0}, "with boundaries that limit free paths to 1000 nm, at 300 K": {"pure": 61.0, "with_defects": 41.8}}, "below_which_half_of_the_heat_is_carried_by_relaxation_times_at_300_K": {"frequency_THz": {"pure": 1.9}, "free_path_nm": {"pure": 840}}, "mean_scattering_rates_of_phonons_at_300_K_per_ns": {"0.5 THz": {"by_the_defects": 0.0089, "by_their_mass_alone": 0.0047, "by_their_bonds_alone": 0.0043, "in_the_pure_crystal": 0.9}, "1 THz": {"by_the_defects": 0.14, "by_their_mass_alone": 0.076, "by_their_bonds_alone": 0.07, "in_the_pure_crystal": 2.1}, "1.5 THz": {"by_the_defects": 0.75, "by_their_mass_alone": 0.41, "by_their_bonds_alone": 0.42, "in_the_pure_crystal": 2.7}, "2 THz": {"by_the_defects": 3.8, "by_their_mass_alone": 1.7, "by_their_bonds_alone": 3.4, "in_the_pure_crystal": 7.5}, "3 THz": {"by_the_defects": 27, "by_their_mass_alone": 20, "by_their_bonds_alone": 33, "in_the_pure_crystal": 34}, "4 THz": {"by_the_defects": 28, "by_their_mass_alone": 49, "by_their_bonds_alone": 24, "in_the_pure_crystal": 35}}}, "lowest_resonance": "none up to 4.4 THz, below which over 90% of the pure crystal's heat is carried", "the_guest's_neighbours": [{"to": "4 Si", "distance_Å": 2.42, "stretching_constant_eV_per_Å2": 7.4}], "Ge's_neighbours_in_the_pure_crystal": [{"to": "4 Si", "distance_Å": 2.41, "stretching_constant_eV_per_Å2": 7.2}], "principal_stiffnesses_against_moving_that_atom_alone_eV_per_Å2": {"Al": [11.0, 11.0, 11.0], "Ge in the pure crystal": [12.0, 12.0, 12.0]}}}, "agreement": "At 300 K, 1e20 of these defects per cm³ lower the mean conductivity by 32% in r²SCAN, 32% in HSE06 and 30% in PBEsol. So the methods agree closely on the added resistivity, whose largest value is 1.13 times the smallest. Beside that of the Ge that it replaces, the guest's mean stiffness is 8% lower in r²SCAN, 10% lower in HSE06 and 8% lower in PBEsol. In every method the changes of mass and of the bonds scatter about equally. None of them has a resonance in the range that was searched.", "structure": {"host": {"cell_in_Å": {"r²SCAN": {"a": 5.553}, "HSE06": {"a": 5.546}, "PBEsol": {"a": 5.56}}, "sites_in_r²SCAN": [["Ge", "4a", 0.0, 0.0, 0.0], ["Si", "4c", 0.25, 0.25, 0.25]], "starting_structure": "a calculated one from the Materials Project"}, "the_guest's_place_in_r²SCAN_as_fractions_of_the_cell": [0.001, 0.001, 0.999], "nearby_atoms_in_r²SCAN_in_Å_from_the_guest_with_x_along_a_and_y_in_the_plane_of_a_and_b": [["Al", 0.0, 0.0, 0.0], ["Si", 1.39, 1.39, 1.4], ["Si", -1.4, -1.4, 1.4], ["Si", -1.4, 1.39, -1.39], ["Si", 1.39, -1.4, -1.39], ["Ge", 2.78, 2.78, 0.02], ["Ge", -0.02, 2.78, -2.78], ["Ge", 2.78, -0.02, -2.78], ["Ge", -2.78, -2.78, 0.02], ["Ge", -2.79, 0.02, -2.78], ["Ge", 2.78, 0.02, 2.79], ["Ge", -0.02, -2.78, 2.78], ["Ge", 2.78, -2.79, -0.02], ["Ge", 0.02, -2.79, -2.78], ["Ge", -2.79, 2.78, -0.02], ["Ge", -2.78, -0.02, 2.78], ["Ge", 0.02, 2.78, 2.79]]}, "notes": {"on all the methods": ["These values are for this defect alone, spread at random, with no clusters or precipitates. The higher concentrations may be far more than the crystal can dissolve.", "A charged defect comes with free carriers or with other defects that balance its charge, and their own scattering is left out, as is any heat that carriers conduct. For a shallow dopant, the free carriers can scatter more than the dopant does.", "Spin–orbit coupling is left out.", "In r²SCAN, the added resistivity at 1e20 per cm³ changes by 0.91% without the finest mesh of wavevectors, by relaxation times, and by 12% if the second neighbours' own force constants come from the strain alone.", "The real material's atoms are disordered, which scatters phonons strongly. This ordered model conducts much better, so a defect lowers its conductivity by a larger share.", "The pure crystal's own force constants and scattering rates were calculated once beforehand, in 105 core-hours, which the runs below leave out.", "VASP prints its BRMIX warning once in a charged cell's first, rough run, since that starts from neutral atoms' density. That one is harmless."]}, "run_times": ["r²SCAN relaxation in VASP, 2 runs (64 to 216 atoms): 277 to 453 s each on 32 vCPUs (AMD EPYC, Intel Xeon).", "r²SCAN relaxation in VASP (64 atoms): 57 s on 16 vCPUs (AMD EPYC).", "r²SCAN force constants in VASP (64 atoms): 454 s on 16 vCPUs (AMD EPYC).", "the change in the force constants, and the supercell's stability, 4 runs: 1 to 2 s each on 4 vCPUs (AMD EPYC, Intel Xeon).", "r²SCAN force constants in VASP, 2 runs (216 atoms): 999 to 1,142 s each on 32 vCPUs (AMD EPYC, Intel Xeon).", "the T-matrix, and the Boltzmann equation in phono3py, 3 runs: 422 to 467 s each on 16 vCPUs (AMD EPYC).", "the scattering's phase shifts, for any resonances, 3 runs: 89 to 102 s each on 16 vCPUs (Intel Xeon).", "HSE06 relaxation in VASP (64 atoms): 244 s on 16 vCPUs (AMD EPYC).", "HSE06 force constants in VASP (64 atoms): 1,454 s on 16 vCPUs (AMD EPYC).", "PBEsol relaxation in VASP (64 atoms): 42 s on 16 vCPUs (AMD EPYC).", "PBEsol force constants in VASP (64 atoms): 213 s on 16 vCPUs (AMD EPYC)."]}